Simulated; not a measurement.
{"formula": "GaVBr4", "space_group": "C2/m", "property": "magnetic ground state among collinear orders", "method": {"name": "r²SCAN+U+rVV10 (U = 1 eV on V)", "program": "dft", "known_error": "On oxides and halides with a U in our tests, it told rightly whether a magnet has a net moment or is an antiferromagnet in 158 of 184, missed measured ordered moments by 0.3 μB on average, and gave an order to 10 of 11 that really have none. Its competing phases and elements may have used any of our builds. Put on one zero, their energies agreed within 0.13 meV per atom in nine of ten, but about one magnetic run in fifty ended in another state."}, "notes": ["The moments are spins alone, and a site's is that within a sphere whose radius is about 0.4 of its atom's shortest bond.", "A label such as Ga3 counts that element's sites, in the structure's order.", "In our tests on five chlorides and bromides, the gap in r²SCAN with a U was up to 1.5 eV too narrow."], "caution": "Some of these results are doubtful; see the notes after them.", "structure": {"cell": {"a": 13.614, "b": 7.621, "c": 13.787, "beta": 107.16}, "sites": [["Ga", "2a", 0, 0, 0], ["Ga", "2d", 0, 0.5, 0.5], ["Ga", "4i", 0.2443, 0, 0.2495], ["V", "8j", 0.0089, 0.2489, 0.2654], ["Br", "4i", 0.1088, 0, 0.8382], ["Br", "4i", 0.1237, 0, 0.3757], ["Br", "4i", 0.3805, 0, 0.6151], ["Br", "4i", 0.3968, 0, 0.1532], ["Br", "8j", 0.1062, 0.2593, 0.6109], ["Br", "8j", 0.1346, 0.2592, 0.154]], "relaxed_in": "r²SCAN+U+rVV10 (U = 1 eV on V)", "starting_structure": "a calculated one from the Alexandria database"}, "values": {"magnetic_order": "antiferromagnetic", "kind_of_order_is_decided_in_this_method": true, "net_moment_μB_per_formula_unit": 0.0, "site_moments_μB": {"Ga3": [0.26, -0.26], "V": [2.52, -2.52], "Br2": [0.07, -0.07], "Br4": [0.08, -0.08], "Br5": [0.05, -0.05], "Br6": [0.07, -0.07]}}, "ground_state": {"method": "r²SCAN+U+rVV10", "program": "dft", "energy_above_hull_meV_per_atom": 97}, "notes_on_the_results": {"notes": ["By their coarse meshes of k-points, the list's energies can be several meV off.", "The runs in the list of orders had another structure, spin state or filling of the orbitals than the ground state, so their energies don't measure the coupling of its spins.", "The crystal's relaxation began in space group Imma with 12 atoms in the primitive cell, and didn't keep that symmetry.", "Spins are parallel out to 3.83 Å, and opposed in all of the V–V pairs at 6.54 Å and in none at 6.81 Å. The spins form (001) layers 6.2 to 7.0 Å apart, two up and two down.", "This is the lowest state found from 20 collinear starts. The list's distances and energies, per V, are from rougher runs with fewer k-points, on one structure from earlier in the search, far from the final one. With the two compared states relaxed and with the full k-points, this state lies 7.0 meV per V below parallel spins. The list leaves out further states, from +116 up.", "This order ends lower than in the list, after a relaxation that shifts atoms by up to 0.33 Å.", "Parallel spins gain 82 meV per V by a distortion that changes the crystal's symmetry, to which an opposed order led, and the comparison allows for that.", "The electrons with a U may settle in several states, and this is the lowest that a search found in this cell."]}}